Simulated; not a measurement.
{"formula": "Ba4AuSb2", "space_group": "R-3m", "property": "Mössbauer parameters", "of": {"nucleus": "197Au"}, "method": {"name": "r²SCAN+rVV10", "program": "dft", "known_error": "Those of linear gold(I) were 11 to 38% too small, and those of square-planar gold(III) up to 1.9 mm/s off, most of all where the measured one is near zero."}, "notes": ["Spin–orbit coupling is left out, which can move the gradients at and beside Au and Sb. In our tests it moved some heavy elements' by next to nothing, and Bi's in Bi₂Se₃ by over half.", "The line was fitted to shifts from −1.47 to +2.45 mm/s, so one outside that range may be further off."], "structure": {"cell": {"a": 5.803, "c": 28.489}, "sites": [["Ba", "6c", 0, 0, 0.1214], ["Ba", "6c", 0, 0, 0.3712], ["Au", "3a", 0, 0, 0], ["Sb", "6c", 0, 0, 0.2464]], "relaxed_in": "r²SCAN+rVV10", "starting_structure": "a calculated one from the Alexandria database"}, "values": {"sites": {"Au": {"isomer_shift_mm_per_s": null, "quadrupole_splitting_mm_per_s": -0.23, "Vzz_1e21_V_per_m2": -2.21, "asymmetry": 0, "Vzz_axis": "along c (towards a neighbouring Ba)"}}}, "ground_state": {"method": "r²SCAN+rVV10", "program": "dft", "energy_above_hull_meV_per_atom": 50, "magnetic_order": "none"}, "notes_on_the_results": {"notes": ["The parameters are for atoms at rest. Velocities are for the γ ray of 77.3 keV. The splitting has the sign of eQVzz, for the ground level's tabulated quadrupole moment Q of +547 mb (Stone, IAEA, INDC(NDS)-0833, 2021).", "At Au the isomer shift comes out as +7.85 mm/s.", "By Löwdin's projections in the DFT code, Au's d orbitals hold 9.76 electrons, and dxy + dx²−y² − (dxz + dyz)/2 − dz² is 0.00, with z along the axis of Vzz. These counts move charge from anions to cations, so they compare only between sites with like neighbours, and to about 0.03 electron. A positive imbalance makes Vzz more positive, but uneven p orbitals, which aren't counted, often outweigh it.", "The isomer shift is against a source in Pt, from the density at the nucleus by a straight line that is fitted to the measured shifts of 12 sites. It misses those by nearly a fifth of their range, so the shift isn't given as a value."]}, "run_times": {"this_property": ["r²SCAN+rVV10 single point with electric field gradients (7 atoms, 1,372 k-points): 1.8 min on 4 vCPUs (Intel Xeon).", "r²SCAN+rVV10 single point with electric field gradients on a coarser k-mesh as a check (7 atoms, 864 k-points): 29 s on 4 vCPUs (Intel Xeon).", "r²SCAN+rVV10 single point (7 atoms, 392 k-points): 34 s on 4 vCPUs (AMD EPYC).", "Together these used 12 vCPU-minutes."]}}